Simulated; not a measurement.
{"formula": "AcBeGaO4", "space_group": "I-4", "property": "refractive index and optical absorption", "method": {"name": "r²SCAN by independent particles, moved to HSE06's gap, without excitons, local fields, phonons or spin–orbit coupling", "program": "dft", "known_error": "In our tests on 54 crystals with direct gaps over 1.2 eV, it missed the refractive index measured below the gap by 3% on average, while Abbe numbers were about a quarter too high, and absorption near the edge was often only half the measured."}, "notes": ["The remaining notes are on the crystal's structure and ground state.", "The gap in r²SCAN is typically 20 to 30% too narrow, by our tests."], "caution": "Some of these results are doubtful; see the notes after them.", "structure": {"cell": {"a": 5.233, "c": 7.063}, "sites": [["Be", "2a", 0, 0, 0], ["Ga", "2c", 0, 0.5, 0.25], ["Ac", "2d", 0, 0.5, 0.75], ["O", "8g", 0.1385, 0.2414, 0.1068]], "relaxed_in": "r²SCAN", "starting_structure": "a calculated one from the Alexandria database"}, "values": {"refractive_index_at_long_wavelengths": 1.8, "electronic_permittivity": 3.23, "refractive_index_at_589_nm": 1.82, "refractive_index_at_589_nm_by_polarisation": {"across c": 1.83, "along c": 1.81}, "birefringence_at_long_wavelengths": 0.012, "birefringence_at_589_nm": 0.012, "abbe_number": 52, "onset_of_direct_absorption_at_1_per_μm_eV": 5.48, "onset_above_band_gap_eV": 0.14, "onset_of_direct_absorption_at_10_per_μm_eV": 6.61, "direct_absorption_at_589_nm_per_μm": 0, "efficiency_of_an_ideal_solar_cell_0.5_μm_thick_by_direct_absorption_percent": 0.0}, "ground_state": {"method": "r²SCAN", "program": "dft", "energy_above_hull_meV_per_atom": 78, "magnetic_order": "none"}, "notes_on_the_results": {"notes": ["Every transition is moved up by 1.03 eV, which makes the least direct gap 5.43 eV, as in HSE06. The band gap in HSE06 is 5.34 eV, and without phonons nothing is absorbed between the two.", "The transition across r²SCAN's least direct gap, at Γ, is allowed: its Kane energy 2|p|²/m is 1.52 eV, as a mean over polarisations (2.3 across c and 0.00 along c). That is summed over the 2 transitions within about 0.03 eV of the lowest.", "The polarisations' onsets lie close together: their spread, from where one reaches 1 per μm to where all do, is 0.04 eV.", "Up to 12 eV, the mean ε₂, smoothed by 0.1 eV, has peaks of 4.2 at 9.3 eV and 4.4 at 10.7 eV.", "Spin–orbit coupling, which is left out, narrows the least direct gap by 0.19 eV, and may move the onsets by as much.", "The onsets share the error of HSE06's gap. In our tests on crystals other than halides to which it gave 4 to 6 eV, HSE06 missed 14 measured band gaps by 0.4 eV on average, nearly always too narrow, and 28 edges of absorption by as much, either way."]}, "run_times": {"this_property": ["HSE06 single point with band energies (7 atoms, 4×4×4 k-mesh, bands at 1 k-point): 15 s on 16 vCPUs (Intel Xeon).", "r²SCAN single point with independent-particle optics, 2 runs (7 atoms, 192 k-points): 18 s (1 k-point for the optics, 25 empty bands) and 4.8 min (34 empty bands, k·p interpolation between the k-points) on 4 vCPUs (Intel Xeon).", "Together these used 25 vCPU-minutes."]}}